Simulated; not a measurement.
{"formula": "Ba2Ag3GaGe4", "space_group": "P-4m2", "property": "plasma frequency and Fermi velocity", "method": {"name": "r²SCAN", "program": "The DFT code and BoltzTraP2 26.3.1", "known_error": "In our tests on 28 metals, its plasma frequencies missed the measured ones by 13% in the median and were mostly too high, most of all in the magnets Fe and FeSn, at 1.7 and 2.6 times the measured."}, "notes": ["BoltzTraP2 interpolated the bands from 1470 irreducible k-points. The sums over the Fermi surface are at 300 K, without spin–orbit coupling. The plasma frequency is Drude's, unscreened. All electrons are taken to have one mean free path λ, which isn't calculated. Correlations that make electrons heavier are left out."], "values": {"plasma_frequency_eV": 4.11, "rms_fermi_velocity_1e5_m_per_s": 6.19, "resistivity_times_mean_free_path_1e-16_ohm_m2": 19.3, "lowest_plasma_frequency_eV": 2.44, "highest_plasma_frequency_eV": 4.73, "resistivity_times_mean_free_path_along_best_axis_1e-16_ohm_m2": 15.1, "resistivity_times_mean_free_path_along_worst_axis_1e-16_ohm_m2": 43.5}, "structure": {"cell": {"a": 4.556, "c": 11.07}, "sites": [["Ba", "2g", 0, 0.5, 0.2486], ["Ag", "1a", 0, 0, 0], ["Ag", "2g", 0, 0.5, 0.6281], ["Ga", "1b", 0.5, 0.5, 0], ["Ge", "1c", 0.5, 0.5, 0.5], ["Ge", "1d", 0, 0, 0.5], ["Ge", "2g", 0, 0.5, 0.8693]], "relaxed_in": "r²SCAN", "starting_structure": "a calculated one from the Alexandria database"}, "ground_state": {"method": "r²SCAN", "program": "dft", "energy_above_hull_meV_per_atom": 71, "magnetic_order": "none"}, "notes_on_the_results": {"notes": ["The plasma frequency is 4.73 eV in the ab plane and 2.44 along c, with a root mean square of 4.11. On their own k-mesh, these sums have 0.39 states per eV and atom at the Fermi level.", "The resistivity times λ is 15.1 × 10⁻¹⁶ Ω m² in the ab plane and 43.5 along c, with a harmonic mean of 19.3."]}, "run_times": {"this_property": ["r²SCAN single point with band energies (10 atoms, 196 k-points, bands at 40 k-points): 50 s on 4 vCPUs (Intel Xeon).", "r²SCAN single point with band energies, 8 runs (10 atoms, 196 k-points): from 13 s (bands at 228 k-points) to 1.8 min (bands at 1,470 k-points) on 16 vCPUs, summing to 6.9 min.", "BoltzTraP2, band interpolation and Boltzmann transport, 5 runs (10 atoms): from 5 s (5 bands, 40 irreducible k-points) to 28 s (6 bands, 1,470 irreducible k-points) on 4 vCPUs (AMD EPYC), summing to 57 s.", "Together these used 2.0 vCPU-hours."]}}